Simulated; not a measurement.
{"formula": "IrPd2Sn4", "space_group": "R-3m", "property": "electric field gradients and quadrupole couplings", "method": {"name": "r²SCAN", "program": "our DFT code", "known_error": "These runs use's own PAW data, which differ from the ground state's."}, "notes": ["The gradients are for atoms at rest. Vzz is the tensor's principal value of largest size. A coupling is the size of eQVzz/h, for the isotope's tabulated quadrupole moment Q (Stone, IAEA, INDC(NDS)-0833, 2021). A site's number counts its element's sites in the structure's order.", "Spin–orbit coupling is left out, which can move the gradients at and beside Ir and Sn. In our tests it moved some heavy elements' by next to nothing, and Bi's in Bi₂Se₃ by over half."], "caution": "Some of these results are doubtful; see the notes after them.", "values": {"sites": {"Ir": {"Vzz_1e21_V_per_m2": -18.9, "asymmetry": 0.0, "Vzz_axis": "along c (towards a neighbouring Pd)", "isotope": "191Ir", "quadrupole_coupling_size_MHz": 372, "highest_NQR_line_MHz": 186}, "Pd": {"Vzz_1e21_V_per_m2": -6.65, "asymmetry": 0.0, "isotope": "105Pd", "quadrupole_coupling_size_MHz": 106, "highest_NQR_line_MHz": 31.9}, "Sn1": {"Vzz_1e21_V_per_m2": 4.02, "asymmetry": 0.0}, "Sn2": {"Vzz_1e21_V_per_m2": 15.3, "asymmetry": 0.0}}}, "structure": {"cell": {"a": 4.214, "c": 28.644}, "sites": [["Ir", "3a", 0, 0, 0], ["Pd", "6c", 0, 0, 0.0966], ["Sn", "6c", 0, 0, 0.1986], ["Sn", "6c", 0, 0, 0.3759]], "relaxed_in": "r²SCAN", "starting_structure": "a calculated one from the Alexandria database"}, "ground_state": {"method": "r²SCAN", "program": "our DFT code", "energy_above_hull_meV_per_atom": 70, "magnetic_order": "none"}, "notes_on_the_results": {"notes": ["By Löwdin's projections in our DFT code, Ir's d orbitals hold 8.25 electrons, and dxy + dx²−y² − (dxz + dyz)/2 − dz² is +0.04, with z along the axis of Vzz. These counts move charge from anions to cations, so they compare only between sites with like neighbours, and to about 0.03 electron. A positive imbalance makes Vzz more positive, but uneven p orbitals, which aren't counted, often outweigh it.", "The gradient at Pd is what is left of large parts that cancel. In our repeats of gradients over 0.3 × 10²¹ V/m² that passed our other checks, our DFT code's and VASP's sizes differed by over a quarter at 3 of 36 sites of Pd.", "The gradient at Ir is less sure than the known error says.", "At Pd, Sn1 and Sn2, a coarser mesh of k-points may change the gradient by up to a quarter, or by 0.04 × 10²¹ V/m² where it is small."]}, "run_times": {"this_property": ["Our DFT code, r²SCAN single point with electric field gradients (7 atoms, 3,267 k-points): 1.7 min on 4 vCPUs (Intel Xeon).", "Our DFT code, r²SCAN single point with electric field gradients on a coarser k-mesh as a check (7 atoms, 1,350 k-points): 46 s on 4 vCPUs (Intel Xeon).", "Our DFT code, r²SCAN single point (7 atoms, 722 k-points): 20 s on 4 vCPUs (AMD EPYC).", "Together these used 11 vCPU-minutes."]}}